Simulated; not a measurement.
{"formula": "LuNiSn", "space_group": "Pnma", "property": "plasma frequency and Fermi velocity", "method": {"name": "r²SCAN", "program": "The DFT code and BoltzTraP2 26.3.1", "known_error": "In our tests on 28 metals, its plasma frequencies missed the measured ones by 13% in the median and were mostly too high, most of all in the magnets Fe and FeSn, at 1.7 and 2.6 times the measured."}, "notes": ["BoltzTraP2 interpolated the bands from 2700 irreducible k-points. The sums over the Fermi surface are at 300 K, without spin–orbit coupling. The plasma frequency is Drude's, unscreened. All electrons are taken to have one mean free path λ, which isn't calculated. Correlations that make electrons heavier are left out."], "caution": "The crystal's structure or ground state is in some doubt; see the notes after the results.", "structure": {"cell": {"a": 6.927, "b": 4.391, "c": 7.571}, "sites": [["Lu", "4c", 0.0124, 0.25, 0.2022], ["Ni", "4c", 0.2966, 0.25, 0.9149], ["Sn", "4c", 0.1906, 0.25, 0.5868]], "relaxed_in": "r²SCAN", "starting_structure": "a calculated one from the Materials Project"}, "values": {"plasma_frequency_eV": 3.86, "rms_fermi_velocity_1e5_m_per_s": 4.96, "resistivity_times_mean_free_path_1e-16_ohm_m2": 17.2, "lowest_plasma_frequency_eV": 3.44, "highest_plasma_frequency_eV": 4.55, "resistivity_times_mean_free_path_along_best_axis_1e-16_ohm_m2": 12.1, "resistivity_times_mean_free_path_along_worst_axis_1e-16_ohm_m2": 24.5}, "ground_state": {"method": "r²SCAN", "program": "dft", "energy_above_hull_meV_per_atom": 0, "magnetic_order": "none"}, "notes_on_the_results": {"notes": ["The plasma frequency is 4.55 eV along b, 3.49 along a and 3.44 along c, with a root mean square of 3.86. On their own k-mesh, these sums have 0.45 states per eV and atom at the Fermi level.", "The resistivity times λ is 12.1 × 10⁻¹⁶ Ω m² along b, 19.7 along a and 24.5 along c, with a harmonic mean of 17.2.", "The remaining notes are on the crystal's structure and ground state.", "Learned potentials relaxed some other structures of this formula and put them higher, and DFT didn't calculate them, so one may still be lower."]}, "run_times": {"this_property": ["r²SCAN single point with band energies, 13 runs (12 atoms, 192 k-points): from 14 s (bands at 69 k-points) to 35 s (bands at 320 k-points) on 16 vCPUs (AMD EPYC), summing to 6.4 min.", "BoltzTraP2, band interpolation and Boltzmann transport, 5 runs (12 atoms, 6 bands): from 4 s (69 irreducible k-points) to 70 s (2,700 irreducible k-points) on 4 vCPUs (AMD EPYC), summing to 99 s.", "Together these used 1.8 vCPU-hours."]}}